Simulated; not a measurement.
{"property": "hyperfine couplings of a paramagnetic defect, as ESR and ENDOR would see them", "host": "monoclinic HfO₂", "formula": "HfO2", "defect": "Nb on a site of Hf next to an interstitial O", "symbol": "Nb_Hf–O_i", "charge": 0, "spin_S": "1/2", "method": "Every coupling is calculated by DFT, and not measured, in the plane-wave PAW program VASP 6.6.1 (a patched build), with the tensors as in Szász, Hornos, Marsman and Gali (Phys. Rev. B 88, 075202). Each is under its method's name: the screened hybrid HSE06; DD-PBE0, an unscreened hybrid with a share of 1/ε∞ = 0.22 of exact exchange (with ε∞ from r²SCAN in our DFT code); the meta-GGA r²SCAN; or the GGA PBEsol. With less exact exchange a trapped carrier tends to spread further. The cell has 144 sites, on r²SCAN's lattice from our DFT code, with the Γ point alone, a cutoff of 400 eV and the PAW files Hf_sv, Nb_sv and O. The starting structure and the spin came from an earlier search over sites, shapes and spins, in r²SCAN and HSE06 in our DFT code. HSE06 relaxed it at that spin, aiming at forces under 0.05 eV/Å. Each method was then made self-consistent at that one structure and spin, from HSE06's orbitals. The contact term includes VASP's perturbative term for the core's polarisation at Nb and O, which VASP finds with a GGA's potential in every method. It leaves out the frozen core's polarisation at Hf. No quadrupole coupling is given for Hf, as the field gradient there depends too much on the PAW file or on spin–orbit coupling. The calculation is scalar-relativistic, with no spin–orbit coupling, and so has no g shift and no orbital term. It has no vibrations either. Nuclear spins, moments and abundances are from EasySpin's table, after Stone (IAEA INDC(NDS)-0658 and 0650).", "lab_check": "For nuclei other than transition-metal guests' own, the method passed its check against 73 measured couplings of 45 centres: HSE06's median error in a coupling's size was 7%, with 65 within 30%. DD-PBE0's was 7%, r²SCAN's 10% and PBEsol's 19%. HSE06's median error in 16 measured quadrupole couplings' sizes was 8%, and 58 of 71 centres had the point group of their source's model. Signs weren't checked, and many of the measured values were read from abstracts or from others' tables. Another 8 measured centres have no finished calculation.", "known_error": "In tests in HSE06 on a few centres, the largest coupling of the atom with the most spin changed by up to 7% in a cell twice as large (5 centres, in SiC, AlN, Si₃N₄ and HfO₂), by up to 3% with a higher cutoff and finer grids (9 centres), and by under 1% when relaxed further (10). In the first two of those tests, weaker couplings changed by up to 11% and 6%. All of those were at the Γ point. For five more centres in smaller cells of InGaZnO₄, In₂O₃ and ZnO, three of them at a mean-value point, the higher cutoff and finer grids changed none by over 4%. In narrower gaps the spin reaches further, and the errors are larger: for Se⁺ in Si, in PBEsol, 512 sites on a mesh changed the nearest Si's coupling by about 20%, and a weaker one by over a factor of two. Each PAW file was tested on a few small radicals or free ions, against all-electron X2C in PySCF in the same functional, with the coupling's operator by our own code. Each isotope below has VASP's error in a for the worst test with s-like spin, and for the worst with pure p or d spin, whose a comes from polarisation alone, where there was such a test. Those errors are percentages of the all-electron HSE06 value, and a positive one lies on the side away from zero. With p or d spin, much of r²SCAN's and PBEsol's difference from HSE06 in a is this error in the core's treatment, so b and the atoms' spins compare the functionals more fairly. The field gradients weren't tested in that way. Quadrupole couplings of B, Zn, Ga, Ge and In may be somewhat off. Searching 61 defects again, with three times the random moves, found a lower state at 7 of their 183 stable charges (4%).", "definitions": "Couplings are for H = S·A·I, with the state's whole spin S, and include the sign of the isotope's magnetic moment. The isotropic part a is the contact term. The axial part b is half of the dipolar principal value of largest size, so an axial tensor has a + 2b along its axis and a − b across it. At g = 2, 28.0 MHz splits a line by 1 mT. Vzz is the electric field gradient's principal value of largest size, and η is |Vxx − Vyy|/|Vzz|. In the methods other than HSE06, b and Vzz are from the principal values whose axes lie nearest to HSE06's. An atom's spin is the net spin, in electrons, of all the space that is nearer to it than to any other atom, so a vacancy's is shared among its neighbours. The parts by angular momentum are those within its PAW sphere, which misses much of a diffuse orbital and can take in some of a neighbour's. Places are in Å from the defect's middle. They and the axes are in the Cartesian frame of the primitive cell below. A small v is a vacancy.", "notes": ["In the search this charge was never the lowest, at any Fermi level in the gap, so it would be seen only out of equilibrium, as after light or irradiation."], "structure_in_HSE06": {"in_words": "One O lies between the sites, with 5 O at 2.03 to 2.64 Å and 3 Hf at 2.11 to 2.35 Å. One Nb lies on a 7-fold site of Hf, with 7 O at 1.93 to 2.33 Å. Those two atoms are 3.66 Å apart.", "atoms_as_element_x_y_z_spin": ["O -0.22 -0.09 -1.82 0.59", "Nb 0.22 0.09 1.82 0.00", "O -0.98 -1.17 2.65 0.00", "O -0.64 -0.79 0.31 0.01", "O -1.32 1.26 1.45 0.00", "O 0.11 -1.64 -3.08 0.39", "O 1.75 -0.84 0.82 0.00", "O 0.88 1.60 3.12 0.00", "Hf 1.05 0.23 -3.47 -0.02", "O 1.35 -0.85 3.37 0.00", "Hf 0.63 -1.90 -0.96 -0.01", "O 1.30 1.70 0.53 0.00", "Hf -2.05 0.54 -0.48 0.00", "O -1.07 2.21 -1.12 0.03", "O -0.59 1.40 -3.88 0.00", "O 2.30 -0.87 -1.83 0.00", "O 1.81 1.70 -2.09 0.00", "O -2.87 -0.88 -1.85 0.00"]}, "spin_on_all_atoms_by_element": {"HSE06": {"Hf": -0.04, "Nb": 0.0, "O": 1.04}, "DD-PBE0": {"Hf": -0.04, "Nb": 0.0, "O": 1.04}, "r²SCAN": {"Hf": -0.04, "Nb": 0.0, "O": 1.04}, "PBEsol": {"Hf": -0.02, "Nb": 0.0, "O": 1.02}}, "isotopes": {"¹⁷O": {"I": "5/2", "γ/2π_MHz/T": -5.774, "Q_barn": -0.0256, "natural_abundance_percent": 0.038, "tests_on_radicals": {"with s-like spin": {"all_electron_a_in_HSE06_MHz": -275, "VASP's_error_percent": {"HSE06": 3, "r²SCAN": 15, "PBEsol": 6}}, "with pure p spin": {"all_electron_a_in_HSE06_MHz": -58.8, "VASP's_error_percent": {"HSE06": 5, "r²SCAN": 69, "PBEsol": 19}}, "VASP's_error_in_b_in_HSE06_percent": 2}}, "⁹³Nb": {"I": "9/2", "γ/2π_MHz/T": 10.452, "Q_barn": -0.32, "natural_abundance_percent": 100.0, "tests_on_radicals": {"with pure d spin": {"all_electron_a_in_HSE06_MHz": -672, "VASP's_error_percent": {"HSE06": -18, "r²SCAN": -32, "PBEsol": -20}}}}, "¹⁷⁷Hf": {"I": "7/2", "γ/2π_MHz/T": 1.728, "Q_barn": 3.37, "natural_abundance_percent": 18.6, "tests_on_radicals": {"with pure d spin": "none", "with s-like spin": {"all_electron_a_in_HSE06_MHz": 511, "VASP's_error_percent": {"HSE06": 10, "r²SCAN": 10, "PBEsol": 12}}, "VASP's_error_in_b_in_HSE06_percent": -7}}}, "about_the_shells": "No symmetry was imposed on the runs. The approximate point group has those of the crystal's operations that keep the nearby atoms within 0.07 Å (0.2 Å in a flexible network, if its bonds match), and the main spins and their couplings within 15%, in HSE06 or on a mesh if one was run. Spins and tensors are averaged over it, since the supercell and its k-point often have less symmetry than the defect. Where they split like nuclei by more than that, the group found is too low. A shell is the nuclei of one element that lie about as far from the defect's middle and whose principal values match within about 5% of the largest, by symmetry or by chance. Its values are their mean, and its place, neighbours and axis are those of one of them. Only the defect's own atoms, those with the most spin and the most strongly coupled are given, and none that lies nearly as close to the defect's image in the next cell. The values are for one frozen structure, whose spin can be gathered on fewer atoms than ESR finds. A real centre that hops or tunnels between like distortions shows their average, and one on another of the host's sites may differ.", "approximate_point_group": "C1", "shells": [{"nucleus": "¹⁷O", "count": 1, "role": "the defect's own and the one with the most spin in HSE06", "place_Å": "-0.22 -0.09 -1.82", "neighbours": "2 O at 2.03 to 2.28 Å and 3 Hf at 2.11 to 2.35 Å", "spin_on_each_atom": {"HSE06": 0.592, "DD-PBE0": 0.585, "r²SCAN": 0.567, "PBEsol": 0.525}, "spin_in_its_sphere_in_HSE06": {"s": 0.011, "p": 0.51}, "isotropic_a_MHz": {"HSE06": -57.8, "DD-PBE0": -54.4, "r²SCAN": -88.5, "PBEsol": -37.6}, "core's_part_of_a_in_HSE06_MHz": 84.0, "axial_b_MHz": {"HSE06": -96.3, "DD-PBE0": -95.3, "r²SCAN": -92.7, "PBEsol": -83.4}, "principal_values_in_HSE06_MHz": [-250, 38.8, 38.1], "axis_of_b_in_HSE06": "0.14 0.74 0.65", "quadrupole_coupling_eQVzz/h_MHz": {"HSE06": -8.6, "DD-PBE0": -8.48, "r²SCAN": -8.02, "PBEsol": -7.0}, "η_in_HSE06": 0.24}, {"nucleus": "⁹³Nb", "count": 1, "role": "the defect's own", "place_Å": "0.22 0.09 1.82", "from_the_nearest_atom_with_the_most_spin_Å": 3.66, "neighbours": "7 O at 1.93 to 2.33 Å", "spin_on_each_atom": {"HSE06": -0.001, "DD-PBE0": -0.001, "r²SCAN": -0.001, "PBEsol": 0.0}, "spin_in_its_sphere_in_HSE06": {"d": -0.001}, "isotropic_a_MHz": {"HSE06": 0.13, "DD-PBE0": 0.14, "r²SCAN": 0.3, "PBEsol": 0.22}, "core's_part_of_a_in_HSE06_MHz": 0.06, "axial_b_MHz": {"HSE06": 0.35, "DD-PBE0": 0.36, "r²SCAN": 0.38, "PBEsol": 0.45}, "principal_values_in_HSE06_MHz": [0.84, -0.53, 0.09], "quadrupole_coupling_eQVzz/h_MHz": {"HSE06": -76.6, "DD-PBE0": -76.4, "r²SCAN": -74.2, "PBEsol": -72.6}, "η_in_HSE06": 0.65}, {"nucleus": "¹⁷O", "count": 1, "place_Å": "0.11 -1.64 -3.08", "from_the_nearest_atom_with_the_most_spin_Å": 2.03, "neighbours": "1 O at 2.03 Å and 3 Hf at 2.08 to 2.20 Å", "spin_on_each_atom": {"HSE06": 0.387, "DD-PBE0": 0.388, "r²SCAN": 0.386, "PBEsol": 0.383}, "spin_in_its_sphere_in_HSE06": {"s": 0.009, "p": 0.339}, "isotropic_a_MHz": {"HSE06": -51.7, "DD-PBE0": -48.9, "r²SCAN": -69.4, "PBEsol": -33.8}, "core's_part_of_a_in_HSE06_MHz": 57.1, "axial_b_MHz": {"HSE06": -65.8, "DD-PBE0": -65.7, "r²SCAN": -65.0, "PBEsol": -62.0}, "principal_values_in_HSE06_MHz": [-183, 14.4, 13.7], "axis_of_b_in_HSE06": "-0.32 0.76 0.56", "quadrupole_coupling_eQVzz/h_MHz": {"HSE06": -4.07, "DD-PBE0": -4.1, "r²SCAN": -4.01, "PBEsol": -3.88}, "η_in_HSE06": 0.34}, {"nucleus": "¹⁷⁷Hf", "count": 1, "place_Å": "1.05 0.23 -3.47", "from_the_nearest_atom_with_the_most_spin_Å": 2.11, "neighbours": "8 O at 2.06 to 2.34 Å", "spin_on_each_atom": {"HSE06": -0.015, "DD-PBE0": -0.015, "r²SCAN": -0.014, "PBEsol": -0.011}, "spin_in_its_sphere_in_HSE06": {"s": -0.001, "p": -0.001, "d": -0.015}, "isotropic_a_MHz": {"HSE06": -27.0, "DD-PBE0": -26.2, "r²SCAN": -25.4, "PBEsol": -20.8}, "axial_b_MHz": {"HSE06": -0.61, "DD-PBE0": -0.6, "r²SCAN": -0.6, "PBEsol": -0.51}, "principal_values_in_HSE06_MHz": [-28.2, -26.6, -26.2], "axis_of_b_in_HSE06": "0.73 0.46 -0.50"}, {"nucleus": "¹⁷⁷Hf", "count": 1, "place_Å": "0.63 -1.90 -0.96", "from_the_nearest_atom_with_the_most_spin_Å": 2.18, "neighbours": "8 O at 2.04 to 2.36 Å", "spin_on_each_atom": {"HSE06": -0.013, "DD-PBE0": -0.013, "r²SCAN": -0.012, "PBEsol": -0.009}, "spin_in_its_sphere_in_HSE06": {"s": -0.001, "p": -0.001, "d": -0.012}, "isotropic_a_MHz": {"HSE06": -20.9, "DD-PBE0": -20.2, "r²SCAN": -19.4, "PBEsol": -16.6}, "axial_b_MHz": {"HSE06": -0.68, "DD-PBE0": -0.66, "r²SCAN": -0.64, "PBEsol": -0.51}, "principal_values_in_HSE06_MHz": [-22.3, -20.7, -19.8], "axis_of_b_in_HSE06": "0.36 -0.48 0.80"}, {"nucleus": "¹⁷O", "count": 1, "place_Å": "-1.07 2.21 -1.12", "from_the_nearest_atom_with_the_most_spin_Å": 2.55, "neighbours": "3 Hf at 2.04 to 2.16 Å", "spin_on_each_atom": {"HSE06": 0.029, "DD-PBE0": 0.029, "r²SCAN": 0.035, "PBEsol": 0.041}, "spin_in_its_sphere_in_HSE06": {"s": 0.001, "p": 0.025}, "isotropic_a_MHz": {"HSE06": -7.43, "DD-PBE0": -7.24, "r²SCAN": -9.27, "PBEsol": -5.95}, "core's_part_of_a_in_HSE06_MHz": 4.21, "axial_b_MHz": {"HSE06": -5.32, "DD-PBE0": -5.41, "r²SCAN": -6.2, "PBEsol": -6.69}, "principal_values_in_HSE06_MHz": [-18.1, -2.14, -2.09], "axis_of_b_in_HSE06": "-0.52 0.82 0.23", "quadrupole_coupling_eQVzz/h_MHz": {"HSE06": 0.98, "DD-PBE0": 0.93, "r²SCAN": 0.74, "PBEsol": 0.59}, "η_in_HSE06": 0.88}, {"nucleus": "¹⁷⁷Hf", "count": 1, "place_Å": "-1.81 -2.44 -3.10", "from_the_nearest_atom_with_the_most_spin_Å": 3.12, "neighbours": "7 O at 2.05 to 2.26 Å", "spin_on_each_atom": {"HSE06": -0.008, "DD-PBE0": -0.007, "r²SCAN": -0.007, "PBEsol": -0.004}, "spin_in_its_sphere_in_HSE06": {"d": -0.007}, "isotropic_a_MHz": {"HSE06": -10.6, "DD-PBE0": -10.3, "r²SCAN": -10.8, "PBEsol": -9.14}, "axial_b_MHz": {"HSE06": -0.38, "DD-PBE0": -0.37, "r²SCAN": -0.38, "PBEsol": -0.31}, "principal_values_in_HSE06_MHz": [-11.3, -10.4, -10.1], "axis_of_b_in_HSE06": "0.79 0.61 -0.08"}, {"nucleus": "¹⁷O", "count": 1, "place_Å": "-0.67 -4.01 -3.76", "from_the_nearest_atom_with_the_most_spin_Å": 4.4, "neighbours": "3 Hf at 2.05 to 2.10 Å", "spin_on_each_atom": {"HSE06": 0.016, "DD-PBE0": 0.017, "r²SCAN": 0.021, "PBEsol": 0.026}, "spin_in_its_sphere_in_HSE06": {"s": 0.001, "p": 0.014}, "isotropic_a_MHz": {"HSE06": -5.1, "DD-PBE0": -5.08, "r²SCAN": -6.55, "PBEsol": -4.99}, "core's_part_of_a_in_HSE06_MHz": 2.29, "axial_b_MHz": {"HSE06": -2.94, "DD-PBE0": -3.04, "r²SCAN": -3.68, "PBEsol": -4.29}, "principal_values_in_HSE06_MHz": [-11.0, -2.23, -2.1], "axis_of_b_in_HSE06": "0.46 0.89 0.05", "quadrupole_coupling_eQVzz/h_MHz": {"HSE06": -0.88, "DD-PBE0": -0.84, "r²SCAN": -0.71, "PBEsol": -0.63}, "η_in_HSE06": 0.96}], "agreement_between_methods": {"about": "Each is against HSE06. The overlap is 1 − Σ|s − s′|/Σ(|s| + |s′|) over all atoms, and is 1 where their spins are the same. The counts and the mean are over the shells above that have a principal value of 5 MHz or more in HSE06, and the mean is of the changes' sizes, in the principal value whose axis lies nearest to that of HSE06's largest. DD-PBE0 has nearly HSE06's share of exact exchange in this host, so their agreement is little test.", "DD-PBE0": {"overlap_of_the_atoms'_spins": 0.99, "shells_with_the_same_sign_of_a": "7 of 7", "same_strongest_shell": true, "mean_change_in_the_largest_principal_value_percent": 2}, "r²SCAN": {"overlap_of_the_atoms'_spins": 0.98, "shells_with_the_same_sign_of_a": "7 of 7", "same_strongest_shell": true, "mean_change_in_the_largest_principal_value_percent": 11}, "PBEsol": {"overlap_of_the_atoms'_spins": 0.93, "shells_with_the_same_sign_of_a": "7 of 7", "same_strongest_shell": true, "mean_change_in_the_largest_principal_value_percent": 17}}, "host_crystal": {"space_group": "P2_1/c", "primitive_cell_Å": ["5.1136 0.0000 -0.0068", "0.0000 5.1816 0.0000", "-0.8647 0.0000 5.2237"], "supercell_matrix": [[-1, 2, -1], [1, 2, 1], [2, -1, -1]], "nearest_image_Å": 12.4}, "run_times": ["a rough start in PBEsol or PBEsol+U, an HSE06 relaxation, and the couplings in HSE06 and then in the three other methods, in VASP (145 atoms): 7,716 s on 16 vCPUs (AMD EPYC)."]}